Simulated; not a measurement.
{"formula": "Cm4NiRh3", "space_group": "Pmm2", "property": "relaxed structure and formation energy", "method": {"name": "r²SCAN", "program": "dft", "known_error": "On compounds of Pa to Cm in our tests, with or without rVV10, it missed over 50 measured formation enthalpies by 0.07 to 0.08 eV per atom and 147 volumes by 2.2% on average."}, "notes": ["DFT took every step of the relaxation. No distortion of lower symmetry was looked for, except any that an order of spins or orbitals brings, so the crystal may be unstable against one.", "The values with spin–orbit coupling rest on a further run, with no atom moved and the spins started along c. All the others leave it out. With Pa to Cm we haven't tested the coupling's effect on the formation energy against measurement, and it can differ much between functionals and between programs.", "The hull is built from a list of measured and predicted phases of these elements, in the same method. Most of those were relaxed by a learned potential and then loosely by DFT, which in a few left the potential's cell as it was.", "In our tests the cohesive energies of 22 transition metals missed by 0.4 eV per atom on average, and a compound carries its elements' errors in proportion.", "In our tests the cohesive energies of Th to Cm missed by up to 1 eV per atom.", "The density takes Cm's mass number as 247.", "The states at the Fermi level are averaged over about 0.1 eV.", "A label such as Cm1 counts that element's sites, in the structure's order.", "Our list of phases has no other structure of this formula, so none was compared.", "Nearly all the compounds of Cm from which the hull is built are copies of like elements' compounds, so a missing competing phase is likelier than usual.", "Curium has no stable isotope, so this crystal is radioactive.", "r²SCAN can choose the wrong magnetic order in a metal."], "values": {"formation_energy_eV_per_atom": -0.658, "energy_above_hull_meV_per_atom": 8, "cohesive_energy_eV_per_atom": 5.17, "band_gap_eV": 0.0, "states_at_fermi_level_per_eV_per_atom": 0.43, "unenhanced_sommerfeld_coefficient_mJ_per_K2_per_mol_of_atoms": 1.01, "density_g_per_cm3": 13.19, "volume_Å3_per_atom": 21.34, "magnetic_order": "antiferromagnetic", "kind_of_order_is_decided_in_this_method": true, "net_moment_μB_per_formula_unit": 0.0, "formation_energy_with_spin_orbit_eV_per_atom": -0.683, "band_gap_with_spin_orbit_eV": 0.0, "states_at_fermi_level_with_spin_orbit_per_eV_per_atom": 0.46, "dimensions_of_bonding": 3, "is_polar": true, "nearest_neighbours_Å": {"Ni–Rh": 2.62, "Rh–Rh": 2.84, "Cm–Rh": 2.87}, "neighbours": {"Cm1": "6 Rh (4 at 2.87 and 2 at 3.15 Å), 1 Ni at 3.02 Å and 6 Cm (2 at 3.66 and 4 at 3.67 Å)", "Cm2": "7 Rh (4 at 2.87, 1 at 3.06 and 2 at 3.17 Å) and 6 Cm (2 at 3.66 and 4 at 3.68 Å)", "Cm3": "5 Rh (4 at 2.90 and 1 at 2.91 Å), 2 Ni at 3.03 Å and 6 Cm (2 at 3.64 and 4 at 3.68 Å)", "Cm4": "3 Rh (1 at 2.87 and 2 at 3.01 Å), 4 Ni at 2.90 Å and 6 Cm (2 at 3.64 and 4 at 3.67 Å)", "Ni": "2 Rh at 2.62 Å (103° apart) and 7 Cm (4 at 2.90, 1 at 3.02 and 2 at 3.03 Å)", "Rh1": "2 Ni at 2.62 Å (103° apart) and 7 Cm (4 at 2.90, 2 at 3.01 and 1 at 3.06 Å)", "Rh2 and Rh3": "2 Rh at 2.84 Å and 7 Cm at 2.87 to 3.17 Å"}, "shortest_distances_of_other_pairs_Å": {"Ni–Ni": 3.87}, "lowest_mixture_of_other_formulas": [{"formula": "Cm5Rh4", "space_group": "Pnma", "share_of_atoms": 0.562, "formation_energy_eV_per_atom": -0.732, "structure_is_by_analogy": true}, {"formula": "CmRh", "space_group": "Cmcm", "share_of_atoms": 0.25, "formation_energy_eV_per_atom": -0.754, "structure_is_by_analogy": true}, {"formula": "CmNi2", "space_group": "Fd-3m", "share_of_atoms": 0.188, "formation_energy_eV_per_atom": -0.35, "structure_is_by_analogy": true}], "energy_above_that_mixture_meV_per_atom": 8}, "structure": {"cell": {"a": 3.872, "b": 4.103, "c": 10.746}, "sites": [["Cm", "1a", 0, 0, 0], ["Cm", "1b", 0, 0.5, 0.2823], ["Cm", "1c", 0.5, 0, 0.502], ["Cm", "1d", 0.5, 0.5, 0.7816], ["Ni", "1a", 0, 0, 0.7186], ["Rh", "1b", 0, 0.5, 0.5667], ["Rh", "1c", 0.5, 0, 0.231], ["Rh", "1d", 0.5, 0.5, 0.0486]], "relaxed_in": "r²SCAN", "before_relaxation": {"source": "a guess, made by putting other elements into another crystal's structure, with its cell estimated from like compounds, by learned potentials and a fit to DFT's volumes", "space_group": "Pmm2", "cell": {"a": 3.927, "b": 4.142, "c": 10.889}, "sites": [["Cm", "1a", 0, 0, 0], ["Cm", "1b", 0, 0.5, 0.2819], ["Cm", "1c", 0.5, 0, 0.4999], ["Cm", "1d", 0.5, 0.5, 0.7819], ["Ni", "1a", 0, 0, 0.7159], ["Rh", "1b", 0, 0.5, 0.5687], ["Rh", "1c", 0.5, 0, 0.2281], ["Rh", "1d", 0.5, 0.5, 0.0504]]}}, "notes_on_the_results": {"notes": ["The formation energy is relative to antiferromagnetic distorted double hcp Cm, ferromagnetic fcc Ni and fcc Rh.", "The relaxed crystal is itself among the listed phases, one built by analogy with a form of Sm₄NiRh₃."]}, "run_times": {"relaxation_and_ground_state": ["r²SCAN single point, 13 runs (8 atoms, spin-polarised): from 76 s (60 k-points) to 8.7 min (196 k-points, light settings) on 4 vCPUs (Intel Xeon), summing to 44 min.", "r²SCAN single point, 27 runs (spin-polarised): from 40 s (16 atoms, 98 k-points, light settings) to 12 min (16 atoms, 288 k-points) on 16 vCPUs (Intel Xeon), summing to 51 min.", "r²SCAN relaxation, 4 runs (spin-polarised): from 4.5 min (8 atoms, 576 k-points, 5 steps) to 55 min (16 atoms, 288 k-points, 5 steps) on 16 vCPUs (Intel Xeon), summing to 89 min.", "r²SCAN single point with band energies (16 atoms, 288 k-points, bands at 195 k-points, spin-polarised): 5.9 min on 16 vCPUs (Intel Xeon).", "r²SCAN single point with density of states (16 atoms, 72 k-points, 576-point k-mesh for the density of states, spin-polarised): 1.9 min on 16 vCPUs (Intel Xeon).", "r²SCAN+SOC single point with density of states (16 atoms, 72 k-points, 576-point k-mesh for the density of states): 83 min on 16 vCPUs (Intel Xeon).", "Together these used 65 vCPU-hours."]}}